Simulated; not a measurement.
{"property": "binding energies and charge levels of a defect pair", "host": "β-Si₃N₄", "formula": "Si3N4", "space_group": "P6_3/m", "defect": "Hf on a site of Si next to Mg on a site of Si", "symbol": "Hf_Si–Mg_Si", "method": "The defects' values and the gaps are calculated by DFT, and not measured. The main ones are the hybrid HSE06's, with PBE0's and r²SCAN's beside them where those were obtained. The program is the DFT code (and for some runs version 0.2.0), a plane-wave PAW code, at 420 eV, with one mean-value k-point in each supercell. In every functional the cell is held at r²SCAN's lattice, and the host's sites and the distances between them are r²SCAN's. At each charge r²SCAN relaxed many starts in the small cell (sites, bonds made or broken, spins and random moves), and the best of those in the main cell. HSE06 then relaxed the best few at the charges that might be stable, with further starts where a carrier might settle on one atom. PBE0, whose gap is wider, relaxed HSE06's lowest states again. Charged cells have Kumagai and Oba's correction (Phys. Rev. B 89, 195205), by our own code, with the static permittivity. Band edges are the perfect crystal's in the same functional, a hybrid's from a coarse mesh plus r²SCAN's change to a fine one, and they aren't shifted to the measured gap. As a check of the size, r²SCAN's lowest structures were relaxed again in the large cell. There is no spin–orbit coupling, dispersion term or vibrational energy. Each run's spin is collinear and fixed. Open shells with no net spin were tried only on dangling bonds in a covalent crystal, or where some moments had turned over by themselves. Holes on separate anions were mostly tried only with parallel spins, so their net spin is undecided.", "known_error": "Against 60 measured levels of pairs, most of them in Si and none a deep one in an oxide, this method's HSE06 missed by 0.09 eV on average and by at most 0.42, so close levels or spins may be in the wrong order, and 14 of the 60 came out metastable or at or beyond a band's edge. Against 18 measured binding energies HSE06 missed by 0.21 eV on average and by at most 0.74, nearly always binding too strongly. Other functionals' values weren't checked against measurements. Levels in wide-gap oxides and nitrides are probably less sure, since they move with the share of exact exchange. The large cell moved about 95% of r²SCAN's levels and bindings by 0.09 eV or less, though it tends to move a layered host's further. Searching 61 defects again, with three times the random moves, found a lower state in HSE06 for 5 of them, by 0.2 to 0.5 eV, and at 7 of 183 stable charges.", "definitions": "The two parts are nearest neighbours of their kinds of site, and an interstitial lies beside its partner or on an atom beside it. A binding energy is the separate parts' energy less the pair's, so it's positive where they attract. At a fixed charge the parts share it in the cheapest way that their counted states allow, which may leave a hole (h⁺) or an electron (e⁻) to the crystal. At a given Fermi level each has its own stable charge, and electrons come and go at that level. A neutral defect is the lowest of its neutral state and its charged ones with their carriers given to the crystal, at the band's edge or self-trapped. Each charge has the lowest sites, shape and spin that were found for it, so a level may join states on unlike sites. Levels are thermodynamic. Stable charges, structures and unlabelled values are HSE06's. A level at or just beyond an edge is of a localised state, and may lie inside the real gap, above all where HSE06's is too narrow. Another functional's values are for the same charges, from its own valence band, and may lie outside its own gap. They're left out where no such state was obtained in it, or its lowest isn't counted. A state isn't counted if a carrier has over 30% of its weight spread on the far half of the atoms, so shallow, hydrogen-like levels are missing, and such a donor or acceptor shows as charged across the gap. Nor is one in which the host breaks down at an extreme charge, by joining its anions with more holes than the parts bring or by further atoms leaving their sites, though most that have a milder charge's shape do count, as do most pairs with v_O at +2. Such states weren't searched in full. A state's energy is its cell's less the perfect cell's, with its electrons exchanged at the valence band's top and no reservoir for its atoms. Its nearest atoms are in Å from its middle. An atom's moment is the spin in its share of the cell, which can be a neighbour's dangling bond's. A small v is a vacancy.", "notes_with_values_in_HSE06_unless_they_name_another_method": ["Some of these results are doubtful; see the notes after them."], "band_gap_eV": {"HSE06": 5.78, "PBE0": 6.54, "r2SCAN": 4.99}, "binding_energies": {"at_fixed_charge": [{"reaction": "Hf_Si(0) + Mg_Si(0) + h⁺ → Hf_Si–Mg_Si(+1)", "binding_eV": {"HSE06": 0.68}}, {"reaction": "Hf_Si(0) + Mg_Si(0) → Hf_Si–Mg_Si(0)", "binding_eV": {"HSE06": 0.47, "PBE0": 0.48, "r2SCAN": -0.15, "r2SCAN_in_the_large_cell": -0.11}}, {"reaction": "Hf_Si(0) + Mg_Si(-1) → Hf_Si–Mg_Si(-1)", "binding_eV": {"HSE06": 0.2, "PBE0": 0.2, "r2SCAN": 0.18, "r2SCAN_in_the_large_cell": 0.19}}, {"reaction": "Hf_Si(0) + Mg_Si(-2) → Hf_Si–Mg_Si(-2)", "binding_eV": {"HSE06": 0.05, "PBE0": 0.05, "r2SCAN": 0.05, "r2SCAN_in_the_large_cell": 0.03}}], "by_fermi_level_in_HSE06": [{"fermi_level": "the valence band's top", "reaction": "Hf_Si(0) + Mg_Si(0) → Hf_Si–Mg_Si(+1) + e⁻", "binding_eV": {"HSE06": 0.68}}, {"fermi_level": "mid-gap", "reaction": "Hf_Si(0) + Mg_Si(-2) → Hf_Si–Mg_Si(-2)", "binding_eV": {"HSE06": 0.05}}, {"fermi_level": "the conduction band's bottom", "reaction": "Hf_Si(-2) + Mg_Si(-2) → Hf_Si–Mg_Si(-2) + 2 e⁻", "binding_eV": {"HSE06": -1.71}}], "between_neutral_defects_in_HSE06": {"binding_eV": {"HSE06": 0.47}, "with_their_carriers_in_the_crystal": []}, "further_apart_in_r2SCAN": {"charge": -2, "about": "Some pairings beyond nearest neighbours, on the nearest pair's kinds of site, each relaxed once at its spin, with no search. A negative energy means that it's bound more strongly.", "pairings": [{"sites_apart_Å": 3.89, "energy_above_the_nearest_pair_eV": {"r2SCAN": -0.51}}]}}, "stable_charges_in_HSE06": [1, 0, -1, -2], "charge_transition_levels": [{"transition": "(+1/0)", "above_valence_band_eV": {"HSE06": 0.21, "PBE0": 0.58, "r2SCAN": -0.09, "r2SCAN_in_the_large_cell": -0.1}, "below_conduction_band_in_HSE06_eV": 5.57}, {"transition": "(0/-1)", "above_valence_band_eV": {"HSE06": 0.81, "PBE0": 1.19, "r2SCAN": -0.05, "r2SCAN_in_the_large_cell": -0.06}, "below_conduction_band_in_HSE06_eV": 4.96}, {"transition": "(-1/-2)", "above_valence_band_eV": {"HSE06": 1.55, "PBE0": 1.93, "r2SCAN": 1.03, "r2SCAN_in_the_large_cell": 1.08}, "below_conduction_band_in_HSE06_eV": 4.22}], "parts_alone": {"Hf_Si": {"stable_charges_in_HSE06": [0, -1, -2], "charge_transition_levels": [{"transition": "(0/-1)", "above_valence_band_eV": {"HSE06": 4.73, "PBE0": 5.12, "r2SCAN": 4.09, "r2SCAN_in_the_large_cell": 4.1}, "below_conduction_band_in_HSE06_eV": 1.04}, {"transition": "(-1/-2)", "above_valence_band_eV": {"HSE06": 5.06, "PBE0": 5.44, "r2SCAN": 4.46, "r2SCAN_in_the_large_cell": 4.47}, "below_conduction_band_in_HSE06_eV": 0.72}]}, "Mg_Si": {"stable_charges_in_HSE06": [0, -1, -2], "charge_transition_levels": [{"transition": "(0/-1)", "above_valence_band_eV": {"HSE06": 0.54, "PBE0": 0.91, "r2SCAN": 0.28, "r2SCAN_in_the_large_cell": 0.25}, "below_conduction_band_in_HSE06_eV": 5.24}, {"transition": "(-1/-2)", "above_valence_band_eV": {"HSE06": 1.41, "PBE0": 1.79, "r2SCAN": 0.91, "r2SCAN_in_the_large_cell": 0.92}, "below_conduction_band_in_HSE06_eV": 4.37}]}}, "states": [{"method": "HSE06", "charge": 2, "stable_for_fermi_levels_eV": null, "net_spin_μB": 2, "structure": "One Hf lies on a 4-fold site of Si, with 6 N at 1.88 to 2.91 Å. One Mg lies between the sites, with 4 N at 1.96 to 2.33 Å. A 4-fold site of Si is empty, 2.84 Å from the Hf and 1.60 Å from the Mg. Those two atoms are 3.33 Å apart. Of the host's other atoms, these have drawn together: N–N from 2.91 to 1.39 Å. Its largest moments, in μB, are 0.72 on N, 0.57 on N and 0.22 on N.", "energy_eV": {"HSE06": -16367.087}, "of_which_Kumagai_Oba_correction_eV": 1.123}, {"method": "HSE06", "charge": 1, "stable_for_fermi_levels_eV": [0.0, 0.21], "net_spin_μB": 1, "structure": "One Hf lies on a 4-fold site of Si, with 5 N at 1.87 to 2.83 Å. One Mg lies on a 4-fold site of Si, with 4 N at 1.91 to 2.08 Å. Those two atoms are 3.01 Å apart. Of the host's other atoms, these have drawn together: N–N from 2.91 to 1.55 Å. Its largest moments, in μB, are 0.74 on N.", "energy_eV": {"HSE06": -16367.575}, "of_which_Kumagai_Oba_correction_eV": 0.376, "nearest_atoms": ["Hf -0.02 0.00 -1.50", "Mg 0.02 0.00 1.50", "N -0.23 1.13 -0.03", "N -0.21 1.04 3.08", "N -0.21 1.09 -3.16", "N -1.66 -1.16 -1.48", "N -1.64 -1.20 1.43", "N 1.50 -1.27 0.77", "N 1.54 -1.31 -0.78"], "next_state_found": {"method": "HSE06", "higher_by_eV": {"HSE06": 0.11}, "net_spin_μB": 1, "structure": "One Hf lies on a 4-fold site of Si, with 5 N at 1.87 to 2.85 Å. One Mg lies on a 4-fold site of Si, with 4 N at 1.92 to 2.10 Å. Those two atoms are 2.97 Å apart. Of the host's other atoms, these have drawn together: N–N from 2.91 to 1.55 Å. Its largest moments, in μB, are 0.70 on N."}}, {"method": "HSE06", "charge": 0, "stable_for_fermi_levels_eV": [0.21, 0.81], "net_spin_μB": 0, "structure": "One Hf lies on a 4-fold site of Si, with 5 N at 1.87 to 2.85 Å. One Mg lies on a 4-fold site of Si, with 4 N at 1.92 to 2.15 Å. Those two atoms are 2.99 Å apart. Of the host's other atoms, these have drawn together: N–N from 2.91 to 1.55 Å.", "energy_eV": {"HSE06": -16367.364}, "of_which_Kumagai_Oba_correction_eV": 0, "nearest_atoms": ["Hf 0.04 0.00 -1.49", "Mg -0.04 0.00 1.49", "N -0.10 1.16 -0.05", "N -0.07 1.05 3.10", "N -1.57 -1.19 1.44", "N -0.14 1.09 -3.15", "N -1.60 -1.16 -1.46", "N 1.54 -1.26 0.78", "N 1.60 -1.31 -0.77"], "next_state_found": {"method": "HSE06", "higher_by_eV": {"HSE06": 0.42}, "net_spin_μB": 0, "structure": "One Hf lies 0.56 Å from a 4-fold site of Si, with 6 N at 1.98 to 2.87 Å. One Mg lies 0.75 Å from a 4-fold site of Si, with 5 N at 1.87 to 2.23 Å. Those two atoms are 3.14 Å apart. Of the host's other atoms, these have drawn together: N–N from 2.81 to 1.56 Å."}}, {"method": "HSE06", "charge": -1, "stable_for_fermi_levels_eV": [0.81, 1.55], "net_spin_μB": 1, "structure": "One Hf lies on a 4-fold site of Si, with 5 N at 1.98 to 2.64 Å. One Mg lies on a 4-fold site of Si, with 4 N at 1.90 to 2.01 Å. Those two atoms are 3.09 Å apart. Its largest moments, in μB, are 0.73 on N.", "energy_eV": {"HSE06": -16366.55}, "of_which_Kumagai_Oba_correction_eV": 0.01, "nearest_atoms": ["Hf -1.52 0.26 0.00", "Mg 1.52 -0.26 0.00", "N 2.20 -0.82 -1.69", "N 2.20 -0.82 1.68", "N 0.77 1.56 0.00", "N -0.23 -1.24 0.00", "N -1.78 1.22 1.72", "N -1.78 1.22 -1.71", "N -3.21 -0.93 0.01"], "next_state_found": {"method": "HSE06", "higher_by_eV": {"HSE06": 0.3}, "net_spin_μB": 1, "structure": "One Hf lies on a 4-fold site of Si, with 5 N at 1.91 to 2.81 Å. One Mg lies on a 4-fold site of Si, with 4 N at 1.92 to 2.01 Å. Those two atoms are 3.16 Å apart. Its largest moments, in μB, are 0.74 on N."}}, {"method": "HSE06", "charge": -2, "stable_for_fermi_levels_eV": [1.55, 5.78], "net_spin_μB": 0, "structure": "One Hf lies on a 4-fold site of Si, with 5 N at 1.89 to 2.70 Å. One Mg lies on a 4-fold site of Si, with 4 N at 1.92 to 1.98 Å. Those two atoms are 3.03 Å apart.", "energy_eV": {"HSE06": -16364.996}, "of_which_Kumagai_Oba_correction_eV": 0.444, "nearest_atoms": ["Hf -1.49 0.28 0.00", "Mg 1.49 -0.28 0.00", "N -0.25 -1.14 -0.01", "N 2.26 -0.77 1.68", "N 2.27 -0.76 -1.69", "N 0.87 1.60 0.00", "N -1.68 1.25 -1.75", "N -1.68 1.25 1.75", "N -3.19 -0.89 0.01"], "next_state_found": {"method": "HSE06", "higher_by_eV": {"HSE06": 0.07}, "net_spin_μB": 0, "structure": "One Hf lies on a 4-fold site of Si, with 5 N at 1.90 to 2.83 Å. One Mg lies on a 4-fold site of Si, with 4 N at 1.94 to 1.95 Å. Those two atoms are 3.19 Å apart."}}], "search": {"charges_tried": [-6, -5, -4, -3, -2, -1, 0, 1, 2], "r2SCAN_relaxations_in_the_small_cell": 464, "r2SCAN_relaxations_in_the_main_cell": 71, "HSE06_relaxations": 51}, "host_crystal": {"lattice": "relaxed in r²SCAN", "primitive_cell_Å": ["0.0000 0.0000 -2.9056", "3.8027 -6.5865 0.0000", "-7.6055 0.0000 0.0000"], "atoms_Å": ["Si -4.0126 -3.9121 -2.1792", "Si 0.2099 -2.6744 -0.7264", "Si 1.3817 -5.4311 -0.7264", "Si -5.1844 -1.1554 -2.1792", "Si -2.2112 -1.5190 -2.1792", "Si -1.5916 -5.0676 -0.7264", "N -3.8027 -2.1955 -2.1792", "N 0.0000 -4.3910 -0.7264", "N -2.4278 -4.6168 -2.1792", "N -1.3750 -1.9697 -0.7264", "N -4.8211 -4.4109 -0.7264", "N 1.0184 -2.1756 -2.1792", "N 1.4094 -6.3806 -2.1792", "N -5.2121 -0.2059 -0.7264"], "static_permittivity_in_r2SCAN_xx_yy_zz": [7.7, 7.7, 7.7], "supercells": {"small": {"atoms": 84, "nearest_image_Å": 9.6}, "main": {"atoms": 168, "nearest_image_Å": 13.2, "matrix": [[0, 2, 1], [0, 1, -1], [-4, -1, 0]], "k_point": [0.105, -0.188, -0.292]}, "large": {"atoms": 336, "nearest_image_Å": 16.3}}}, "notes_on_the_results": {"notes_with_values_in_HSE06_unless_they_name_another_method": ["Hf_Si–Mg_Si(+1) has more bonds between the host's anions than at -2, so its further holes may be held by the rearranged host as much as by the defect.", "As the cell gives it, Hf_Si–Mg_Si would also take the charge -4 within 0.3 eV of the conduction band. That isn't counted, as those electrons may be the host's own, and so may those of any level as near to that band.", "Hf_Si(-2) has more electrons than such parts usually hold, near the conduction band, so some may be the host's own.", "Hf_Si(-5) has a state in which atoms of the host have left their sites to take the further electrons, which isn't counted. It would lie under the more positive charges for a Fermi level above 5.63 eV.", "Hf_Si(-4) has a state in which atoms of the host have left their sites to take the further electrons, which isn't counted. It would lie under the more positive charges for a Fermi level above 5.66 eV."]}, "run_times": ["search of many r²SCAN relaxations, four at a time, in the small cell, 12 runs (84 atoms): 572 to 1,454 s each on 16 vCPUs (AMD EPYC, Intel Xeon).", "r²SCAN relaxation, in the main cell, 73 runs: 46 to 293 s each on 8 vCPUs (AMD EPYC, Intel Xeon).", "HSE06 band edges, in the primitive cell (14 atoms): 13 s on 32 vCPUs (AMD EPYC).", "r²SCAN band edges, in the primitive cell, 2 runs (14 atoms): 4 to 16 s each on 32 vCPUs (AMD EPYC).", "HSE06 relaxation, in the main cell, 52 runs: 5 to 20 s each on one H100.", "r²SCAN relaxation, in the large cell: 35 s on 32 vCPUs (AMD EPYC).", "r²SCAN relaxation, in the large cell, 6 runs: 6 to 9 s each on one H100.", "PBE0 relaxation, in the main cell, 7 runs: 5 to 10 s each on one H100.", "PBE0 band edges, in the primitive cell (14 atoms): 11 s on 32 vCPUs (AMD EPYC)."]}